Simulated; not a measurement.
{"formula": "C12H8F3N3O", "space_group": "P-1", "property": "band gap", "method": {"name": "HSE06, without phonons or spin–orbit coupling, but for the values that name the coupling", "program": "dft", "known_error": ""}, "notes": ["HSE06's band edges were sought on its k-mesh, at points where the ground state's bands lie at or near their edges, and where its own levels pointed to a narrower gap. So a place that symmetry doesn't fix is usually taken from those bands, and is only rough.", "Coordinates of k are in the reciprocal axes of the conventional cell."], "structure": {"cell": {"a": 7.358, "b": 7.719, "c": 9.775, "alpha": 96.46, "beta": 104.41, "gamma": 99.06}, "sites": [["C", "2i", 0.1066, 0.033, 0.3366], ["C", "2i", 0.1268, 0.9873, 0.1997], ["C", "2i", 0.2181, 0.5061, 0.8215], ["C", "2i", 0.2282, 0.3207, 0.3333], ["C", "2i", 0.247, 0.2749, 0.1963], ["C", "2i", 0.2643, 0.6797, 0.7719], ["C", "2i", 0.294, 0.6882, 0.6353], ["C", "2i", 0.2883, 0.8349, 0.8668], ["C", "2i", 0.2873, 0.5106, 0.4047], ["C", "2i", 0.343, -0.0005, 0.83], ["C", "2i", 0.3528, 0.8551, 0.6006], ["C", "2i", 0.3769, 0.0086, 0.6973], ["H", "2i", 0.0476, 0.9333, 0.3918], ["H", "2i", 0.0844, 0.8502, 0.1467], ["H", "2i", 0.212, 0.4151, 0.5668], ["H", "2i", 0.2643, 0.8275, 0.9709], ["H", "2i", 0.3044, 0.3762, 0.1419], ["H", "2i", 0.3581, 0.1179, 0.9055], ["H", "2i", 0.3784, 0.8616, 0.4972], ["H", "2i", 0.4229, 0.1364, 0.6681], ["O", "2i", 0.3483, 0.6279, 0.344], ["N", "2i", 0.1578, 0.1997, 0.4039], ["N", "2i", 0.1964, 0.1075, 0.1291], ["N", "2i", 0.2638, 0.532, 0.5392], ["F", "2i", 0.0741, 0.3882, 0.7238], ["F", "2i", 0.1636, 0.5228, 0.9425], ["F", "2i", 0.3694, 0.4229, 0.8463]], "relaxed_in": "r²SCAN+rVV10", "starting_structure": "a measured one from the Crystallography Open Database"}, "values": {"band_gap_eV": 3.35, "gap_type": "indirect", "valence_top_at": "zone-boundary point k = (0, 0.5, −0.5)", "conduction_bottom_at": "near k = (0.17, −0.02, 0.11)", "least_direct_gap_eV": 3.39, "least_direct_gap_at": "Γ", "band_gap_with_spin_orbit_eV": 3.35}, "ground_state": {"method": "r²SCAN+rVV10", "program": "dft", "energy_above_hull_meV_per_atom": 296, "band_gap_eV": 2.59, "magnetic_order": "none"}, "notes_on_the_results": {"notes": ["Spin–orbit coupling doesn't change the gap in r²SCAN on this structure, and so is taken not to change HSE06's.", "The remaining notes are on the crystal's structure and ground state.", "Its volume ends 6% smaller than in the measured structure from which it began. The calculation leaves out thermal and zero-point expansion."]}, "run_times": {"this_property": ["HSE06 single point with band energies (54 atoms, 18 k-points, bands at 7 k-points): 50 s on 32 vCPUs (Intel Xeon).", "r²SCAN single point, 2 runs (54 atoms): 9 s (18 k-points) and 44 s (80 k-points) on 16 vCPUs (Intel Xeon).", "r²SCAN single point with band energies, 3 runs (54 atoms, 18 k-points): from 25 s (bands at 45 k-points) to 57 s (bands at 107 k-points) on 16 vCPUs (Intel Xeon), summing to 1.8 min.", "r²SCAN+SOC single point with band energies (54 atoms, 18 k-points, with a search for the band edges over many further k-points): 17 s on 16 vCPUs (AMD EPYC).", "Together these used 74 vCPU-minutes.", "Of these, the runs added for a study of the band edges with spin–orbit coupling (methods run: r²SCAN, r²SCAN+SOC) used 47 vCPU-minutes.", "A calculation may also rest on runs that weren't added for it."]}}